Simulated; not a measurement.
{"formula": "NiGa", "space_group": "Pm-3m", "property": "surface energy and work function", "of": {"face": "(1 0 0)", "termination": "half a plane of Ni, with Ga at 1.44 Å beneath it as cut"}, "method": {"name": "r²SCAN on a slab", "program": "dft", "known_error": "In our r²SCAN tests, work functions were 0.2 eV too low on average and up to 0.7 (37 faces of 16 crystals), and five elements' mean surface energies within 21% of measurement; compounds' are untested."}, "notes": ["The slab has no spin, so any moment that Ni would take up at the face is left out.", "The surface stress is rough: in our test on one face of a metal, it went from 0.8 to 1.9 N/m with the mesh and the thickness.", "The cut leaves half of one plane on each side, and a face that ends in a whole plane can have very different values.", "The cut breaks 48.3 Ni–Ga (2.49 Å), 24.1 Ni–Ni (2.88 Å) and 12.1 Ga–Ga (2.88 Å) bonds per nm², for the two new faces together.", "The slab is bare and stoichiometric. A learned potential (PET-OMat) chose its cut and starting positions, from which r²SCAN relaxed it. A reconstruction may have been missed, and no other thickness was tried.", "The remaining notes are on the crystal's structure and ground state.", "A real form can lie above another if it is made at high pressure or temperature. DFT can also misrank two forms, as r²SCAN puts rutile above anatase, and hcp Co above bcc."], "values": {"surface_energy_J_per_m2": 1.88, "work_function_eV": 4.57, "tensile_surface_stress_averaged_over_directions_N_per_m": 1.2, "outer_atoms_move_out_from_slab_middle_A": {"Ni": -0.3}}, "structure": {"cell": {"a": 2.878}, "sites": [["Ni", "1a", 0, 0, 0], ["Ga", "1b", 0.5, 0.5, 0.5]], "relaxed_in": "r²SCAN", "starting_structure": "a measured one from the Crystallography Open Database", "slab": {"atoms": 20, "thickness_A": 14.4, "surface_cell": {"a": 2.88, "b": 5.76, "gamma": 90.0}}}, "ground_state": {"method": "r²SCAN", "program": "dft", "energy_above_hull_meV_per_atom": 41, "magnetic_order": "none"}, "notes_on_the_results": {"notes": ["Another cut of this face gives 1.79 J/m².", "The remaining notes are on the crystal's structure and ground state.", "The crystal lies 41 meV per atom above another structure of this formula, one built by analogy with a form of NiIn, in space group P6/mmm."]}, "run_times": {"this_property": ["The learned potential PET-OMat, first guess at the structure, which DFT may not use (2 atoms): 10 s on 4 vCPUs (AMD EPYC).", "The learned potential PET-OMat, screening and relaxations of candidate slabs, 3 runs (at most 112 atoms): from 25 s (1 face) to 57 s (7 faces) on 16 vCPUs, summing to 1.8 min.", "r²SCAN relaxation in a fixed cell (16 atoms, 117 k-points, cell with vacuum, 5 steps): 25 s on 4 vCPUs (AMD EPYC 9R45).", "r²SCAN relaxation in a fixed cell, 5 runs (cell with vacuum): from 16 s (20 atoms, 81 k-points, 4 steps) to 94 s (36 atoms, 54 k-points, 6 steps) on 16 vCPUs (AMD EPYC), summing to 3.3 min.", "r²SCAN single point, 6 runs: from 15 s (4 atoms, 4,508 k-points) to 2.2 min (16 atoms, 266 k-points, cell with vacuum) on 4 vCPUs, summing to 4.3 min.", "r²SCAN single point, 5 runs (cell with vacuum): from 16 s (20 atoms, 196 k-points) to 99 s (36 atoms, 112 k-points) on 16 vCPUs (AMD EPYC), summing to 4.1 min.", "Together these used 2.8 vCPU-hours.", "These runs were for 6 cuts of its faces together."]}}